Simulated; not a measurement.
{"formula": "Rb2SrU2O7", "space_group": "I4/mmm", "property": "altermagnetism and spin splitting", "method": {"name": "r²SCAN+U (U = 1 eV on uranium)", "program": "dft", "known_error": "Its classing of a given order agreed with a second analysis for all 137 antiferromagnets in our tests, so it is as sure as the calculated order and structure."}, "notes": ["The values leave out spin–orbit coupling.", "The remaining notes are on the crystal's structure and ground state.", "The moments on uranium are the spins alone, without the orbital moment, which opposes the spin and is usually as large or larger. The real moments on uranium, and their order, may be quite different, or they may vanish.", "In our tests on UO₂, CeO₂ and CeF₃, the gap in r²SCAN+U was about 1 to 3 eV too narrow (against the measured gaps in Chen and Kaltsoyannis, J. Phys. Chem. C 126, 11426, 2022; Lukens et al., Chemical Science, 2023; and Itoh et al., Journal of Luminescence, 2009).", "With spin–orbit coupling a gap in r²SCAN+U is usually too narrow, so it needn't be nearer the real one than the gap without.", "r²SCAN+U can choose the wrong magnetic order, or give one to a crystal that really has none."], "values": {"is_altermagnet": false, "largest_spin_moment_within_a_sphere_μB": 0.85}, "structure": {"cell": {"a": 4.352, "c": 22.707}, "sites": [["Rb", "4e", 0, 0, 0.1928], ["Sr", "2a", 0, 0, 0], ["U", "4e", 0, 0, 0.4055], ["O", "2b", 0, 0, 0.5], ["O", "4e", 0, 0, 0.3177], ["O", "8g", 0, 0.5, 0.0823]], "relaxed_in": "r²SCAN+U (U = 1 eV on uranium)", "starting_structure": "a calculated one from the Alexandria database"}, "ground_state": {"method": "r²SCAN+U", "program": "dft", "energy_above_hull_meV_per_atom": 15, "magnetic_order": "antiferromagnetic"}, "notes_on_the_results": {"notes": ["In the calculated order, spins are opposed in all of the U–U pairs at 4.29 Å and in all at 4.35 Å. The real crystal's pattern can be another.", "It isn't an altermagnet, since a translation takes one spin's atoms to the other's, which makes the two spins' bands the same at every k-point. None of the orders that were searched is one."]}}